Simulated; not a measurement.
{"material": "RhGa on H-terminated diamond(001)", "family": "contacts to diamond", "design": {"semiconductor": "diamond", "face": "(001)", "contact": "RhGa", "termination": "H"}, "name": "RhGa on H-terminated diamond(001)", "semiconductor": "diamond", "semiconductor_face": "(001)", "contact": "RhGa", "contact_structure": "relaxed from COD 1540930", "contact_space_group": "Pm-3m", "spin": "none, so any magnetic order is left out", "terminating_element": "H", "segregated_element": null, "method": "Periodic cells of alternating semiconductor and contact, each with two interfaces and its own orientation of the contact, which takes the strain. The learned potential PET-MAD chose each cell's endings and arrangement. Our DFT code then relaxed all but the semiconductor's middle in r²SCAN (PAW, 480 eV). A barrier joins r²SCAN's Fermi level to the bulk's HSE06 band edges through the electrostatic potential in that middle, with spin–orbit coupling in the valence edge. It and the interface energy are means of the cell's two interfaces. The interface energy is against the bulk semiconductor and the strained contact, whose strain energy is the learned potential's, at the chemical potentials given, which are in the middle of any range that is left free, and against the pure element for any added atoms. That with no reservoir has each cell at the potentials that favour it least, of those that the two crystals allow. A relaxation has settled once its forces are under 0.12 eV/Å and the next step promises under 0.03 eV, or once they are under 0.35 eV/Å and two steps have gained under 0.03 eV.", "check_against_measurements": {"summary": "This method failed its comparison with measurements on such contacts. Against published hole barriers of 38 contacts on bare or terminated diamond, it was 0.62 eV off (root mean square), and 0.31 eV too high on average. The difference between two contacts or terminations was 0.66 eV off, which ties with the 0.67 eV of predicting none. Compounds and interface energies are unchecked. That comparison came before terminated faces were made to keep their order, and a rerun of most of those cases was no better. The calculated gap is 5.30 eV, against a measured 5.47 (as quoted by Baumann and Nemanich, Journal of Applied Physics 83, 2072, 1998). So these values are this method's, and aren't known to be a real contact's.", "properties": {}}, "notes": ["every interface is clean and at 0 K; the search lets the outer 3 to 4 Å of each crystal mix, which for a reactive metal can take up most or all of the contact, as that may be only 11 Å thick", "the search is short and can miss the lowest arrangement, and the barriers have no image lowering or band bending", "the k-mesh is shifted to leave out the zone's centre, so states at a band's very edge aren't sampled; a negative barrier means that the Fermi level lies in the band, and its size is rough", "VASP supplied the band edges' small steps from the k-mesh to the true extrema, and the spin–orbit shift", "each face has one terminating atom for each of its outer atoms, and the search favoured arrangements that keep that layer on it under the contact"], "caution": "Some of these results are doubtful; see the notes after them.", "electron_barrier_eV": 4.91, "hole_barrier_eV": 0.38, "hse06_band_gap_eV": 5.3, "interface_energy_J_per_m2": 1.46, "interface_energy_with_no_reservoir_J_per_m2": 1.46, "values_are": "means over the cells", "cells_without_a_result": 0, "barrier_standard_error_eV": 0.1, "barrier_standard_error_is": "from the 0.14 eV by which such a contact's cells usually scatter", "chemical_potentials_against_the_elements_eV": {"C": 0.0, "Rh": -0.73, "Ga": -0.73}, "cells": [{"contact_face": "(110)", "contact_strains_percent": [2.7, -3.2], "area_angstrom2": 38.0, "formula": "C132H12Ga21Rh21", "electron_barrier_eV": 4.89, "hole_barrier_eV": 0.41, "interface_energy_J_per_m2": 1.37, "k_mesh": [6, 4, 1], "largest_force_eV_per_angstrom": 0.229, "relaxation_settled": true, "thickest_mixed_layer_angstrom": 0.0, "contact_atoms": 42, "contact_atoms_over_3.6_angstrom_from_the_semiconductors": 42, "structure_from_the_learned_potential": {"lattice_angstrom": [[5.035, 0.0, 0.0], [0.0, 7.553, 0.0], [-0.979, 2.247, 39.567]], "species": ["Ga", "Ga", "Ga", "Rh", "Rh", "Rh", "Rh", "Rh", "Rh", "Ga", "Ga", "Ga", "H", "H", "H", "H", "H", "H", "C", "C", "C", "C", "C", "C", "C", "C", "C", "C", "C", "C", "C", "C", "C", "C", "C", "C", "C", "C", "C", "C", "C", "C", "C", "C", "C", "C", "C", "C", "C", "C", "C", "C", "C", "C", "C", "C", "C", "C", "C", "C", "C", "C", "C", "C", "C", "C", "C", "C", "C", "C", "C", "C", "C", "C", "C", "C", "C", "C", "C", "C", "C", "C", "C", "C", "C", "C", "C", "C", "C", "C", "C", "C", "C", "C", "C", "C", "C", "C", "C", "C", "C", "C", "C", "C", "C", "C", "C", "C", "C", "C", "C", "C", "C", "C", "C", "C", "C", "C", "C", "C", "C", "C", "C", "C", "C", "C", "C", "C", "C", "C", "C", "C", "C", "C", "C", "C", "C", "C", "C", "C", "C", "C", "C", "C", "C", "C", "C", "C", "C", "C", "H", "H", "H", "H", "H", "H", "Ga", "Ga", "Ga", "Rh", "Rh", "Rh", "Rh", "Rh", "Rh", "Ga", "Ga", "Ga", "Rh", "Ga", "Rh", "Ga", "Rh", "Ga", "Rh", "Ga", "Rh", "Ga", "Rh", "Ga", "Rh", "Ga", "Rh", "Ga", "Rh", "Ga"], "cartesian_positions_angstrom": [[1.052, 1.915, -15.051], [2.73, 6.951, -15.05], [4.408, 4.434, -15.05], [3.569, 1.915, -15.145], [1.891, 4.433, -15.144], [0.212, 6.95, -15.144], [0.214, 3.174, -13.065], [1.891, 0.657, -13.062], [3.568, 5.692, -13.06], [1.05, 5.691, -12.776], [2.732, 3.169, -12.778], [4.409, 0.652, -12.772], [1.244, 3.773, -9.829], [1.245, 1.266, -9.831], [3.794, 3.776, -9.828], [3.8, 6.295, -9.834], [3.803, 1.265, -9.826], [1.245, 6.293, -9.83], [0.817, 3.781, -8.824], [0.812, 1.259, -8.828], [4.229, 6.296, -8.829], [4.232, 3.778, -8.828], [4.232, 1.263, -8.821], [0.809, 6.297, -8.829], [1.168, 2.516, -8.016], [3.872, 7.556, -8.016], [1.17, 5.038, -8.013], [3.875, 5.041, -8.019], [3.874, 2.525, -8.012], [1.169, 7.554, -8.017], [2.519, -0.003, -7.203], [2.525, 5.038, -7.205], [2.523, 2.517, -7.206], [0.002, 5.038, -7.026], [5.038, 2.517, -7.024], [5.04, 7.554, -7.029], [2.52, 6.291, -6.278], [2.523, 3.776, -6.285], [2.521, 1.256, -6.284], [0.002, 3.778, -6.179], [5.034, 1.259, -6.176], [0.003, 6.299, -6.176], [3.768, 6.295, -5.34], [1.272, 6.297, -5.338], [3.768, 3.777, -5.338], [1.275, 3.774, -5.34], [3.763, 1.259, -5.336], [1.275, 1.256, -5.342], [1.272, 2.515, -4.451], [3.762, 2.518, -4.452], [1.273, 5.035, -4.448], [3.762, 5.036, -4.448], [3.764, 7.552, -4.448], [1.274, 7.556, -4.446], [2.518, 0.0, -3.561], [2.518, 2.518, -3.561], [2.518, 5.036, -3.561], [0.0, 0.0, -3.561], [0.0, 2.518, -3.561], [0.0, 5.036, -3.561], [2.518, 1.259, -2.67], [2.518, 3.777, -2.67], [2.518, 6.294, -2.67], [0.0, 1.259, -2.67], [0.0, 3.777, -2.67], [5.036, 6.294, -2.67], [3.777, 6.294, -1.78], [3.777, 1.259, -1.78], [3.777, 3.777, -1.78], [1.259, 6.294, -1.78], [1.259, 1.259, -1.78], [1.259, 3.777, -1.78], [3.777, 7.553, -0.89], [3.777, 2.518, -0.89], [3.777, 5.036, -0.89], [1.259, 7.553, -0.89], [1.259, 2.518, -0.89], [1.259, 5.036, -0.89], [0.0, 5.036, 0.0], [0.0, 0.0, 0.0], [0.0, 2.518, 0.0], [2.518, 5.036, 0.0], [2.518, 0.0, 0.0], [2.518, 2.518, 0.0], [0.0, 6.294, 0.89], [0.0, 1.259, 0.89], [0.0, 3.777, 0.89], [2.518, 6.294, 0.89], [2.518, 1.259, 0.89], [2.518, 3.777, 0.89], [1.259, 3.777, 1.78], [1.259, 6.294, 1.78], [1.259, 1.259, 1.78], [3.777, 3.777, 1.78], [3.777, 6.294, 1.78], [3.777, 1.259, 1.78], [1.259, 5.036, 2.67], [1.259, 7.553, 2.67], [1.259, 2.518, 2.67], [3.777, 5.036, 2.67], [3.777, 7.553, 2.67], [3.777, 2.518, 2.67], [2.518, 2.518, 3.561], [2.518, 5.036, 3.561], [2.518, 0.0, 3.561], [5.036, 2.518, 3.561], [5.036, 5.036, 3.561], [5.036, 0.0, 3.561], [2.514, 1.257, 4.443], [2.516, 6.295, 4.441], [2.517, 3.777, 4.442], [0.0, 6.295, 4.454], [-0.0, 3.779, 4.456], [0.001, 1.257, 4.457], [3.76, 6.295, 5.334], [3.76, 3.777, 5.338], [1.274, 6.296, 5.336], [3.758, 1.259, 5.34], [1.274, 3.778, 5.34], [1.275, 1.258, 5.342], [3.76, 7.551, 6.227], [3.759, 5.037, 6.225], [3.76, 2.52, 6.227], [1.277, -0.001, 6.227], [1.274, 5.04, 6.227], [1.274, 2.517, 6.227], [5.036, 0.0, 7.063], [5.034, 5.039, 7.061], [5.035, 2.517, 7.067], [2.516, 2.518, 7.17], [2.519, -0.001, 7.171], [2.518, 5.038, 7.167], [5.03, 3.781, 7.912], [-0.006, 6.296, 7.917], [5.034, 1.257, 7.918], [2.514, 3.78, 8.091], [2.51, 6.293, 8.094], [2.509, 1.259, 8.095], [1.158, 3.779, 8.902], [1.157, 6.294, 8.906], [3.868, 3.779, 8.902], [3.865, 6.294, 8.905], [1.156, 1.26, 8.907], [3.867, 1.261, 8.905], [0.799, 5.036, 9.713], [4.223, 5.036, 9.71], [0.798, 2.521, 9.711], [0.799, -0.0, 9.713], [4.22, 2.521, 9.712], [4.222, 7.554, 9.713], [1.232, 5.038, 10.714], [3.798, 5.044, 10.716], [1.216, 7.545, 10.723], [3.792, 7.563, 10.718], [3.789, 2.509, 10.714], [1.219, 2.529, 10.719], [3.433, 2.903, 13.712], [1.75, 5.421, 13.712], [5.109, 0.387, 13.716], [4.268, 5.424, 13.992], [0.916, 2.907, 13.992], [2.592, 0.389, 13.992], [0.913, 6.682, 16.08], [4.27, 1.647, 16.08], [2.591, 4.164, 16.081], [5.109, 4.164, 15.98], [3.43, 6.683, 15.981], [1.752, 1.647, 15.981], [0.912, 2.906, 18.156], [3.43, 2.906, 18.126], [2.591, 0.388, 18.156], [5.109, 0.388, 18.125], [4.27, 5.424, 18.156], [1.752, 5.424, 18.125], [4.269, 1.646, 20.251], [1.751, 1.647, 20.25], [0.912, 6.682, 20.251], [3.43, 6.682, 20.25], [2.59, 4.164, 20.251], [5.108, 4.165, 20.25], [2.59, 0.387, 22.346], [5.108, 0.388, 22.377], [4.269, 5.423, 22.346], [1.752, 5.423, 22.377], [0.912, 2.905, 22.346], [3.43, 2.905, 22.377]]}, "structure_relaxed_in_r2scan": {"lattice_angstrom": [[5.035, 0.0, 0.0], [0.0, 7.553, 0.0], [-0.977, 2.249, 39.713]], "species": ["Ga", "Ga", "Ga", "Rh", "Rh", "Rh", "Rh", "Rh", "Rh", "Ga", "Ga", "Ga", "H", "H", "H", "H", "H", "H", "C", "C", "C", "C", "C", "C", "C", "C", "C", "C", "C", "C", "C", "C", "C", "C", "C", "C", "C", "C", "C", "C", "C", "C", "C", "C", "C", "C", "C", "C", "C", "C", "C", "C", "C", "C", "C", "C", "C", "C", "C", "C", "C", "C", "C", "C", "C", "C", "C", "C", "C", "C", "C", "C", "C", "C", "C", "C", "C", "C", "C", "C", "C", "C", "C", "C", "C", "C", "C", "C", "C", "C", "C", "C", "C", "C", "C", "C", "C", "C", "C", "C", "C", "C", "C", "C", "C", "C", "C", "C", "C", "C", "C", "C", "C", "C", "C", "C", "C", "C", "C", "C", "C", "C", "C", "C", "C", "C", "C", "C", "C", "C", "C", "C", "C", "C", "C", "C", "C", "C", "C", "C", "C", "C", "C", "C", "C", "C", "C", "C", "C", "C", "H", "H", "H", "H", "H", "H", "Ga", "Ga", "Ga", "Rh", "Rh", "Rh", "Rh", "Rh", "Rh", "Ga", "Ga", "Ga", "Rh", "Ga", "Rh", "Ga", "Rh", "Ga", "Rh", "Ga", "Rh", "Ga", "Rh", "Ga", "Rh", "Ga", "Rh", "Ga", "Rh", "Ga"], "cartesian_positions_angstrom": [[1.05, 1.915, -15.134], [2.729, 6.951, -15.133], [4.407, 4.434, -15.133], [3.568, 1.916, -15.258], [1.89, 4.433, -15.259], [0.211, 6.951, -15.259], [0.212, 3.174, -13.155], [1.889, 0.656, -13.154], [3.568, 5.692, -13.153], [1.05, 5.692, -12.841], [2.729, 3.173, -12.844], [4.407, 0.656, -12.841], [1.233, 3.774, -9.841], [1.234, 1.258, -9.842], [3.808, 3.776, -9.84], [3.8, 6.295, -9.836], [3.794, 1.261, -9.84], [1.242, 6.297, -9.83], [0.812, 3.775, -8.831], [0.81, 1.259, -8.833], [4.225, 6.297, -8.827], [4.227, 3.773, -8.829], [4.224, 1.261, -8.834], [0.811, 6.293, -8.824], [1.169, 2.517, -8.021], [3.867, 7.557, -8.021], [1.171, 5.033, -8.02], [3.87, 5.032, -8.022], [3.867, 2.515, -8.019], [1.169, 7.555, -8.021], [2.518, -0.005, -7.214], [2.521, 5.035, -7.215], [2.517, 2.519, -7.212], [0.002, 5.036, -7.028], [5.037, 2.518, -7.028], [5.036, 7.552, -7.028], [2.518, 6.291, -6.283], [2.518, 3.779, -6.284], [2.519, 1.257, -6.289], [0.002, 3.777, -6.177], [5.035, 1.258, -6.179], [0.001, 6.293, -6.177], [3.765, 6.293, -5.338], [1.272, 6.294, -5.336], [3.765, 3.776, -5.341], [1.274, 3.774, -5.339], [3.763, 1.26, -5.341], [1.272, 1.26, -5.344], [1.273, 2.515, -4.45], [3.763, 2.518, -4.45], [1.273, 5.033, -4.451], [3.763, 5.033, -4.451], [3.762, 7.554, -4.452], [1.273, 7.556, -4.452], [2.518, 0.0, -3.561], [2.518, 2.518, -3.561], [2.518, 5.036, -3.561], [0.0, 0.0, -3.561], [0.0, 2.518, -3.561], [0.0, 5.036, -3.561], [2.518, 1.259, -2.67], [2.518, 3.777, -2.67], [2.518, 6.294, -2.67], [0.0, 1.259, -2.67], [0.0, 3.777, -2.67], [5.036, 6.294, -2.67], [3.777, 6.294, -1.78], [3.777, 1.259, -1.78], [3.777, 3.777, -1.78], [1.259, 6.294, -1.78], [1.259, 1.259, -1.78], [1.259, 3.777, -1.78], [3.777, 7.553, -0.89], [3.777, 2.518, -0.89], [3.777, 5.036, -0.89], [1.259, 7.553, -0.89], [1.259, 2.518, -0.89], [1.259, 5.036, -0.89], [0.0, 5.036, 0.0], [0.0, 0.0, 0.0], [0.0, 2.518, 0.0], [2.518, 5.036, 0.0], [2.518, 0.0, 0.0], [2.518, 2.518, 0.0], [0.0, 6.294, 0.89], [0.0, 1.259, 0.89], [0.0, 3.777, 0.89], [2.518, 6.294, 0.89], [2.518, 1.259, 0.89], [2.518, 3.777, 0.89], [1.259, 3.777, 1.78], [1.259, 6.294, 1.78], [1.259, 1.259, 1.78], [3.777, 3.777, 1.78], [3.777, 6.294, 1.78], [3.777, 1.259, 1.78], [1.259, 5.036, 2.67], [1.259, 7.553, 2.67], [1.259, 2.518, 2.67], [3.777, 5.036, 2.67], [3.777, 7.553, 2.67], [3.777, 2.518, 2.67], [2.518, 2.518, 3.561], [2.518, 5.036, 3.561], [2.518, 0.0, 3.561], [5.036, 2.518, 3.561], [5.036, 5.036, 3.561], [5.036, 0.0, 3.561], [2.519, 1.259, 4.445], [2.519, 6.294, 4.445], [2.518, 3.777, 4.446], [0.002, 6.294, 4.455], [0.002, 3.776, 4.455], [0.002, 1.259, 4.455], [3.764, 6.293, 5.339], [3.763, 3.776, 5.339], [1.275, 6.294, 5.341], [3.764, 1.26, 5.34], [1.274, 3.777, 5.342], [1.275, 1.259, 5.342], [3.764, 7.553, 6.228], [3.765, 5.035, 6.23], [3.764, 2.518, 6.23], [1.274, -0.001, 6.231], [1.274, 5.036, 6.231], [1.274, 2.518, 6.232], [5.035, -0.0, 7.067], [5.037, 5.036, 7.068], [5.036, 2.517, 7.069], [2.52, 2.517, 7.178], [2.52, 0.0, 7.176], [2.52, 5.036, 7.177], [5.035, 3.777, 7.918], [-0.0, 6.295, 7.919], [5.034, 1.258, 7.919], [2.52, 3.777, 8.104], [2.518, 6.295, 8.104], [2.518, 1.258, 8.105], [1.17, 3.777, 8.909], [1.169, 6.293, 8.911], [3.867, 3.776, 8.912], [3.867, 6.294, 8.912], [1.169, 1.26, 8.912], [3.866, 1.259, 8.912], [0.812, 5.034, 9.721], [4.226, 5.035, 9.723], [0.809, 2.519, 9.721], [0.811, 0.0, 9.72], [4.223, 2.518, 9.722], [4.224, 7.553, 9.722], [1.235, 5.031, 10.73], [3.806, 5.036, 10.733], [1.243, 7.555, 10.725], [3.794, 7.551, 10.728], [3.795, 2.517, 10.729], [1.23, 2.518, 10.731], [3.43, 2.907, 13.708], [1.751, 5.426, 13.709], [5.108, 0.389, 13.708], [4.268, 5.423, 14.02], [0.913, 2.905, 14.02], [2.591, 0.388, 14.02], [0.912, 6.682, 16.122], [4.27, 1.648, 16.122], [2.591, 4.165, 16.122], [5.108, 4.164, 15.999], [3.43, 6.682, 15.999], [1.752, 1.647, 15.999], [0.912, 2.906, 18.191], [3.43, 2.906, 18.153], [2.591, 0.388, 18.19], [5.108, 0.388, 18.153], [4.269, 5.424, 18.191], [1.751, 5.424, 18.153], [4.269, 1.647, 20.287], [1.752, 1.647, 20.288], [0.912, 6.682, 20.287], [3.43, 6.682, 20.288], [2.591, 4.165, 20.287], [5.108, 4.165, 20.288], [2.591, 0.388, 22.384], [5.108, 0.388, 22.422], [4.269, 5.424, 22.384], [1.751, 5.424, 22.422], [0.912, 2.906, 22.385], [3.43, 2.906, 22.422]]}}, {"contact_face": "(110)", "contact_strains_percent": [5.0, -5.3], "area_angstrom2": 50.7, "formula": "C160H16Ga28Rh28", "electron_barrier_eV": 4.94, "hole_barrier_eV": 0.36, "interface_energy_J_per_m2": 1.54, "k_mesh": [6, 4, 1], "largest_force_eV_per_angstrom": 0.277, "relaxation_settled": true, "thickest_mixed_layer_angstrom": 0.0, "contact_atoms": 56, "contact_atoms_over_3.6_angstrom_from_the_semiconductors": 56, "structure_from_the_learned_potential": {"lattice_angstrom": [[-5.035, 0.0, 0.0], [-2.518, -10.071, 0.0], [0.248, 4.153, 37.862]], "species": ["Ga", "Ga", "Ga", "Ga", "Rh", "Rh", "Rh", "Rh", "Rh", "Rh", "Rh", "Rh", "Ga", "Ga", "Ga", "Ga", "H", "H", "H", "H", "H", "H", "H", "H", "C", "C", "C", "C", "C", "C", "C", "C", "C", "C", "C", "C", "C", "C", "C", "C", "C", "C", "C", "C", "C", "C", "C", "C", "C", "C", "C", "C", "C", "C", "C", "C", "C", "C", "C", "C", "C", "C", "C", "C", "C", "C", "C", "C", "C", "C", "C", "C", "C", "C", "C", "C", "C", "C", "C", "C", "C", "C", "C", "C", "C", "C", "C", "C", "C", "C", "C", "C", "C", "C", "C", "C", "C", "C", "C", "C", "C", "C", "C", "C", "C", "C", "C", "C", "C", "C", "C", "C", "C", "C", "C", "C", "C", "C", "C", "C", "C", "C", "C", "C", "C", "C", "C", "C", "C", "C", "C", "C", "C", "C", "C", "C", "C", "C", "C", "C", "C", "C", "C", "C", "C", "C", "C", "C", "C", "C", "C", "C", "C", "C", "C", "C", "C", "C", "C", "C", "C", "C", "C", "C", "C", "C", "C", "C", "C", "C", "C", "C", "C", "C", "C", "C", "C", "C", "C", "C", "C", "C", "C", "C", "H", "H", "H", "H", "H", "H", "H", "H", "Ga", "Ga", "Ga", "Ga", "Rh", "Rh", "Rh", "Rh", "Rh", "Rh", "Rh", "Rh", "Ga", "Ga", "Ga", "Ga", "Rh", "Ga", "Rh", "Ga", "Rh", "Ga", "Rh", "Ga", "Rh", "Ga", "Rh", "Ga", "Rh", "Ga", "Rh", "Ga", "Rh", "Ga", "Rh", "Ga", "Rh", "Ga", "Rh", "Ga"], "cartesian_positions_angstrom": [[-3.936, -6.738, -14.232], [-7.084, -9.256, -14.231], [-2.678, -1.703, -14.231], [-5.824, -4.221, -14.23], [-6.454, -6.738, -14.331], [-5.196, -1.702, -14.33], [-3.307, -4.22, -14.328], [-4.567, -9.256, -14.33], [-2.992, -7.995, -12.245], [-4.88, -5.481, -12.242], [-1.731, -2.96, -12.242], [-3.623, -0.445, -12.241], [-4.251, -2.963, -11.954], [-5.512, -7.999, -11.956], [-1.106, -0.442, -11.955], [-2.364, -5.479, -11.954], [-3.776, -10.05, -8.938], [-3.781, -5.016, -8.947], [-6.298, -7.575, -8.94], [-6.296, -10.054, -8.947], [-1.259, -2.541, -8.948], [-1.253, -5.012, -8.944], [-3.775, -7.579, -8.947], [-3.77, -2.537, -8.94], [-3.781, -9.618, -7.936], [-6.296, -9.624, -7.942], [-3.777, -4.588, -7.942], [-6.296, -8.007, -7.938], [-1.258, -2.968, -7.943], [-1.258, -4.583, -7.939], [-3.778, -8.002, -7.94], [-3.777, -2.971, -7.937], [-2.52, -9.976, -7.13], [-5.037, -7.651, -7.13], [-5.039, -9.974, -7.128], [-2.52, -7.649, -7.128], [-2.517, -4.938, -7.13], [-5.036, -2.613, -7.131], [-5.036, -4.942, -7.128], [-2.516, -2.615, -7.132], [-5.036, -6.297, -6.317], [-2.517, -6.293, -6.318], [-5.037, -1.26, -6.317], [-2.52, -1.259, -6.317], [-2.519, -8.812, -6.141], [-5.034, -8.812, -6.14], [-5.036, -3.777, -6.144], [-2.517, -3.777, -6.14], [-1.26, -1.259, -5.387], [-3.777, -6.294, -5.388], [-3.778, -1.257, -5.387], [-6.296, -6.294, -5.389], [-1.258, -3.777, -5.292], [-3.777, -8.812, -5.293], [-6.294, -8.812, -5.294], [-3.779, -3.778, -5.294], [-3.777, -7.545, -4.45], [-6.293, -7.543, -4.45], [-3.775, -5.045, -4.448], [-6.295, -5.045, -4.449], [-1.257, -2.51, -4.449], [-1.26, -0.008, -4.448], [-3.779, -2.509, -4.451], [-3.775, -0.008, -4.448], [-5.036, -10.071, -3.561], [-5.036, -7.553, -3.561], [-5.036, -5.036, -3.561], [-2.518, -10.071, -3.561], [-2.518, -7.553, -3.561], [-2.518, -5.036, -3.561], [-2.518, -2.518, -3.561], [-5.036, -2.518, -3.561], [-5.036, -8.812, -2.67], [-5.036, -6.294, -2.67], [-5.036, -3.777, -2.67], [-2.518, -8.812, -2.67], [-2.518, -6.294, -2.67], [-2.518, -3.777, -2.67], [-2.518, -1.259, -2.67], [-5.036, -1.259, -2.67], [-1.259, -1.259, -1.78], [-3.777, -8.812, -1.78], [-3.777, -6.294, -1.78], [-3.777, -1.259, -1.78], [-6.294, -8.812, -1.78], [-6.294, -6.294, -1.78], [-1.259, -3.777, -1.78], [-3.777, -3.777, -1.78], [-3.777, -10.071, -0.89], [-3.777, -7.553, -0.89], [-3.777, -5.036, -0.89], [-3.777, 0.0, -0.89], [-6.294, -7.553, -0.89], [-6.294, -5.036, -0.89], [-1.259, -2.518, -0.89], [-3.777, -2.518, -0.89], [-5.036, -2.518, 0.0], [-2.518, -10.071, 0.0], [-2.518, -7.553, 0.0], [-2.518, -2.518, 0.0], [-5.036, -10.071, 0.0], [-5.036, -7.553, 0.0], [-5.036, -5.036, 0.0], [-2.518, -5.036, 0.0], [-5.036, -1.259, 0.89], [-2.518, -8.812, 0.89], [-2.518, -6.294, 0.89], [-2.518, -1.259, 0.89], [-5.036, -8.812, 0.89], [-5.036, -6.294, 0.89], [-5.036, -3.777, 0.89], [-2.518, -3.777, 0.89], [-3.777, -3.777, 1.78], [-3.777, -1.259, 1.78], [-6.294, -8.812, 1.78], [-1.259, -3.777, 1.78], [-1.259, -1.259, 1.78], [-3.777, -8.812, 1.78], [-3.777, -6.294, 1.78], [-6.294, -6.294, 1.78], [-3.777, -2.518, 2.67], [-6.294, -10.071, 2.67], [-6.294, -7.553, 2.67], [-1.259, -2.518, 2.67], [-3.777, -10.071, 2.67], [-3.777, -7.553, 2.67], [-3.777, -5.036, 2.67], [-1.259, -5.036, 2.67], [-2.518, -5.036, 3.561], [-2.518, -2.518, 3.561], [-5.036, -10.071, 3.561], [-5.036, -5.036, 3.561], [-5.036, -2.518, 3.561], [-2.518, -10.071, 3.561], [-2.518, -7.553, 3.561], [-5.036, -7.553, 3.561], [-2.521, -6.281, 4.448], [-5.039, -3.791, 4.449], [-5.038, -1.245, 4.449], [-2.521, -3.79, 4.449], [-2.52, -1.245, 4.448], [-2.52, -8.826, 4.445], [-5.039, -8.826, 4.452], [-5.036, -6.28, 4.448], [-3.779, -6.281, 5.34], [-6.296, -6.283, 5.334], [-3.778, -1.244, 5.336], [-3.78, -3.792, 5.338], [-1.262, -3.792, 5.338], [-1.261, -1.245, 5.337], [-3.776, -8.825, 5.336], [-6.301, -8.826, 5.337], [-6.298, -7.554, 6.176], [-3.783, -2.518, 6.175], [-3.78, -7.555, 6.179], [-1.263, -2.518, 6.176], [-3.782, -5.036, 6.282], [-3.783, -0.0, 6.279], [-6.301, -5.039, 6.279], [-1.266, 0.001, 6.278], [-5.04, -7.554, 7.027], [-5.04, -2.519, 7.029], [-2.52, -7.554, 7.028], [-2.523, -2.516, 7.024], [-5.043, -5.038, 7.206], [-2.523, -5.037, 7.208], [-7.561, -10.073, 7.207], [-2.524, 0.001, 7.205], [-5.042, -6.392, 8.016], [-5.036, -8.717, 8.015], [-5.042, -1.355, 8.018], [-5.039, -3.684, 8.017], [-2.522, -3.679, 8.013], [-2.522, -6.391, 8.018], [-2.524, -1.352, 8.014], [-2.526, -8.718, 8.016], [-3.781, -1.711, 8.825], [-6.299, -6.74, 8.831], [-1.263, -3.325, 8.824], [-6.298, -8.356, 8.815], [-3.782, -6.754, 8.818], [-3.78, -3.327, 8.826], [-3.782, -8.368, 8.834], [-1.267, -1.709, 8.826], [-3.787, -1.282, 9.829], [-6.304, -8.786, 9.817], [-3.784, -6.318, 9.818], [-6.301, -6.31, 9.835], [-1.266, -3.755, 9.828], [-3.778, -3.756, 9.829], [-1.264, -1.274, 9.826], [-3.789, -8.799, 9.839], [-5.267, -3.842, 12.834], [-2.113, -1.33, 12.846], [-3.378, -6.364, 12.851], [-6.523, -8.878, 12.852], [-4.005, -8.881, 13.12], [-5.895, -6.354, 13.12], [-4.631, -1.324, 13.122], [-2.749, -3.843, 13.121], [-1.173, -2.584, 15.213], [-2.432, -7.619, 15.214], [-4.32, -5.103, 15.215], [-3.061, -0.065, 15.216], [-4.949, -7.619, 15.11], [-0.543, -0.066, 15.112], [-3.691, -2.584, 15.111], [-1.802, -5.1, 15.112], [-5.894, -6.36, 17.285], [-3.375, -6.359, 17.256], [-2.746, -3.841, 17.284], [-5.264, -3.842, 17.255], [-4.634, -1.325, 17.284], [-2.116, -1.324, 17.255], [-4.005, -8.877, 17.285], [-6.522, -8.877, 17.256], [-4.32, -5.101, 19.373], [-1.802, -5.101, 19.373], [-1.172, -2.584, 19.373], [-3.69, -2.583, 19.373], [-3.06, -0.066, 19.373], [-0.542, -0.066, 19.373], [-2.431, -7.619, 19.374], [-4.949, -7.619, 19.373], [-2.746, -3.842, 21.461], [-5.263, -3.842, 21.491], [-4.634, -1.324, 21.461], [-2.115, -1.325, 21.491], [-4.005, -8.878, 21.462], [-6.522, -8.878, 21.491], [-5.893, -6.36, 21.461], [-3.374, -6.36, 21.491]]}, "structure_relaxed_in_r2scan": {"lattice_angstrom": [[-5.035, 0.0, 0.0], [-2.518, -10.071, 0.0], [0.248, 4.135, 37.921]], "species": ["Ga", "Ga", "Ga", "Ga", "Rh", "Rh", "Rh", "Rh", "Rh", "Rh", "Rh", "Rh", "Ga", "Ga", "Ga", "Ga", "H", "H", "H", "H", "H", "H", "H", "H", "C", "C", "C", "C", "C", "C", "C", "C", "C", "C", "C", "C", "C", "C", "C", "C", "C", "C", "C", "C", "C", "C", "C", "C", "C", "C", "C", "C", "C", "C", "C", "C", "C", "C", "C", "C", "C", "C", "C", "C", "C", "C", "C", "C", "C", "C", "C", "C", "C", "C", "C", "C", "C", "C", "C", "C", "C", "C", "C", "C", "C", "C", "C", "C", "C", "C", "C", "C", "C", "C", "C", "C", "C", "C", "C", "C", "C", "C", "C", "C", "C", "C", "C", "C", "C", "C", "C", "C", "C", "C", "C", "C", "C", "C", "C", "C", "C", "C", "C", "C", "C", "C", "C", "C", "C", "C", "C", "C", "C", "C", "C", "C", "C", "C", "C", "C", "C", "C", "C", "C", "C", "C", "C", "C", "C", "C", "C", "C", "C", "C", "C", "C", "C", "C", "C", "C", "C", "C", "C", "C", "C", "C", "C", "C", "C", "C", "C", "C", "C", "C", "C", "C", "C", "C", "C", "C", "C", "C", "C", "C", "H", "H", "H", "H", "H", "H", "H", "H", "Ga", "Ga", "Ga", "Ga", "Rh", "Rh", "Rh", "Rh", "Rh", "Rh", "Rh", "Rh", "Ga", "Ga", "Ga", "Ga", "Rh", "Ga", "Rh", "Ga", "Rh", "Ga", "Rh", "Ga", "Rh", "Ga", "Rh", "Ga", "Rh", "Ga", "Rh", "Ga", "Rh", "Ga", "Rh", "Ga", "Rh", "Ga", "Rh", "Ga"], "cartesian_positions_angstrom": [[-3.938, -6.717, -14.237], [-7.085, -9.235, -14.236], [-2.678, -1.682, -14.236], [-5.826, -4.2, -14.236], [-6.455, -6.717, -14.359], [-5.196, -1.682, -14.359], [-3.308, -4.199, -14.358], [-4.567, -9.236, -14.358], [-2.995, -7.973, -12.237], [-4.882, -5.459, -12.237], [-1.734, -2.939, -12.236], [-3.624, -0.423, -12.236], [-4.251, -2.942, -11.973], [-5.512, -7.977, -11.972], [-1.105, -0.421, -11.972], [-2.364, -5.457, -11.971], [-3.771, -10.048, -8.943], [-3.782, -5.011, -8.948], [-6.295, -7.565, -8.951], [-6.291, -10.04, -8.947], [-1.264, -2.545, -8.948], [-1.253, -5.012, -8.954], [-3.772, -7.575, -8.948], [-3.769, -2.534, -8.944], [-3.775, -9.619, -7.937], [-6.291, -9.616, -7.938], [-3.777, -4.584, -7.94], [-6.293, -7.995, -7.945], [-1.259, -2.966, -7.938], [-1.259, -4.586, -7.946], [-3.776, -8.0, -7.94], [-3.777, -2.964, -7.938], [-2.516, -9.977, -7.132], [-5.035, -7.64, -7.133], [-5.033, -9.98, -7.132], [-2.516, -7.641, -7.134], [-2.516, -4.941, -7.133], [-5.036, -2.608, -7.129], [-5.038, -4.94, -7.132], [-2.518, -2.604, -7.13], [-5.035, -6.291, -6.322], [-2.518, -6.291, -6.322], [-5.035, -1.258, -6.321], [-2.516, -1.254, -6.316], [-2.52, -8.808, -6.14], [-5.036, -8.81, -6.143], [-5.034, -3.775, -6.137], [-2.518, -3.774, -6.139], [-1.257, -1.261, -5.389], [-3.777, -6.291, -5.393], [-3.777, -1.258, -5.391], [-6.294, -6.291, -5.394], [-1.259, -3.777, -5.291], [-3.779, -8.809, -5.291], [-6.295, -8.809, -5.292], [-3.776, -3.775, -5.289], [-3.777, -7.542, -4.451], [-6.294, -7.54, -4.452], [-3.776, -5.043, -4.449], [-6.296, -5.044, -4.45], [-1.257, -2.511, -4.448], [-1.26, -0.006, -4.452], [-3.778, -2.507, -4.45], [-3.775, -0.007, -4.451], [-5.036, -10.071, -3.561], [-5.036, -7.553, -3.561], [-5.036, -5.036, -3.561], [-2.518, -10.071, -3.561], [-2.518, -7.553, -3.561], [-2.518, -5.036, -3.561], [-2.518, -2.518, -3.561], [-5.036, -2.518, -3.561], [-5.036, -8.812, -2.67], [-5.036, -6.294, -2.67], [-5.036, -3.777, -2.67], [-2.518, -8.812, -2.67], [-2.518, -6.294, -2.67], [-2.518, -3.777, -2.67], [-2.518, -1.259, -2.67], [-5.036, -1.259, -2.67], [-1.259, -1.259, -1.78], [-3.777, -8.812, -1.78], [-3.777, -6.294, -1.78], [-3.777, -1.259, -1.78], [-6.294, -8.812, -1.78], [-6.294, -6.294, -1.78], [-1.259, -3.777, -1.78], [-3.777, -3.777, -1.78], [-3.777, -10.071, -0.89], [-3.777, -7.553, -0.89], [-3.777, -5.036, -0.89], [-3.777, 0.0, -0.89], [-6.294, -7.553, -0.89], [-6.294, -5.036, -0.89], [-1.259, -2.518, -0.89], [-3.777, -2.518, -0.89], [-5.036, -2.518, 0.0], [-2.518, -10.071, 0.0], [-2.518, -7.553, 0.0], [-2.518, -2.518, 0.0], [-5.036, -10.071, 0.0], [-5.036, -7.553, 0.0], [-5.036, -5.036, 0.0], [-2.518, -5.036, 0.0], [-5.036, -1.259, 0.89], [-2.518, -8.812, 0.89], [-2.518, -6.294, 0.89], [-2.518, -1.259, 0.89], [-5.036, -8.812, 0.89], [-5.036, -6.294, 0.89], [-5.036, -3.777, 0.89], [-2.518, -3.777, 0.89], [-3.777, -3.777, 1.78], [-3.777, -1.259, 1.78], [-6.294, -8.812, 1.78], [-1.259, -3.777, 1.78], [-1.259, -1.259, 1.78], [-3.777, -8.812, 1.78], [-3.777, -6.294, 1.78], [-6.294, -6.294, 1.78], [-3.777, -2.518, 2.67], [-6.294, -10.071, 2.67], [-6.294, -7.553, 2.67], [-1.259, -2.518, 2.67], [-3.777, -10.071, 2.67], [-3.777, -7.553, 2.67], [-3.777, -5.036, 2.67], [-1.259, -5.036, 2.67], [-2.518, -5.036, 3.561], [-2.518, -2.518, 3.561], [-5.036, -10.071, 3.561], [-5.036, -5.036, 3.561], [-5.036, -2.518, 3.561], [-2.518, -10.071, 3.561], [-2.518, -7.553, 3.561], [-5.036, -7.553, 3.561], [-2.519, -6.281, 4.451], [-5.038, -3.791, 4.451], [-5.038, -1.245, 4.451], [-2.522, -3.79, 4.451], [-2.522, -1.245, 4.451], [-2.518, -8.826, 4.45], [-5.037, -8.826, 4.454], [-5.04, -6.281, 4.451], [-3.779, -6.279, 5.339], [-6.297, -6.279, 5.343], [-3.78, -1.248, 5.34], [-3.78, -3.789, 5.342], [-1.262, -3.79, 5.34], [-1.262, -1.248, 5.339], [-3.776, -8.828, 5.341], [-6.298, -8.828, 5.342], [-6.301, -7.554, 6.175], [-3.779, -2.518, 6.179], [-3.782, -7.553, 6.173], [-1.264, -2.519, 6.176], [-3.778, -5.035, 6.285], [-3.778, -0.004, 6.285], [-6.296, -5.034, 6.287], [-1.258, -0.003, 6.284], [-5.041, -7.556, 7.022], [-5.04, -2.518, 7.025], [-2.524, -7.553, 7.026], [-2.521, -2.514, 7.029], [-5.036, -5.035, 7.21], [-2.52, -5.035, 7.212], [-7.554, -10.076, 7.213], [-2.518, -0.001, 7.209], [-5.038, -6.388, 8.015], [-5.042, -8.722, 8.017], [-5.036, -1.355, 8.024], [-5.04, -3.685, 8.019], [-2.523, -3.684, 8.02], [-2.524, -6.386, 8.021], [-2.522, -1.347, 8.025], [-2.52, -8.723, 8.019], [-3.778, -1.703, 8.839], [-6.298, -6.748, 8.824], [-1.262, -3.326, 8.828], [-6.298, -8.367, 8.83], [-3.782, -6.743, 8.828], [-3.782, -3.322, 8.828], [-3.782, -8.362, 8.823], [-1.263, -1.707, 8.832], [-3.782, -1.279, 9.848], [-6.301, -8.796, 9.837], [-3.782, -6.312, 9.834], [-6.299, -6.324, 9.834], [-1.268, -3.752, 9.836], [-3.778, -3.746, 9.837], [-1.26, -1.278, 9.838], [-3.786, -8.786, 9.833], [-5.264, -3.838, 12.834], [-2.114, -1.326, 12.836], [-3.377, -6.358, 12.839], [-6.521, -8.876, 12.84], [-4.003, -8.878, 13.097], [-5.895, -6.355, 13.098], [-4.632, -1.322, 13.098], [-2.747, -3.841, 13.099], [-1.172, -2.581, 15.218], [-2.431, -7.618, 15.218], [-4.32, -5.101, 15.219], [-3.06, -0.063, 15.219], [-4.949, -7.617, 15.097], [-0.542, -0.064, 15.099], [-3.69, -2.582, 15.098], [-1.802, -5.099, 15.099], [-5.894, -6.358, 17.291], [-3.376, -6.358, 17.263], [-2.746, -3.84, 17.291], [-5.263, -3.841, 17.263], [-4.633, -1.323, 17.291], [-2.116, -1.323, 17.263], [-4.004, -8.876, 17.291], [-6.522, -8.876, 17.263], [-4.319, -5.1, 19.39], [-1.802, -5.1, 19.391], [-1.172, -2.582, 19.39], [-3.69, -2.582, 19.391], [-3.06, -0.064, 19.39], [-0.542, -0.064, 19.391], [-2.431, -7.617, 19.391], [-4.949, -7.617, 19.391], [-2.746, -3.841, 21.49], [-5.263, -3.841, 21.519], [-4.634, -1.323, 21.49], [-2.116, -1.323, 21.519], [-4.004, -8.876, 21.49], [-6.522, -8.876, 21.519], [-5.892, -6.358, 21.49], [-3.375, -6.359, 21.518]]}}], "notes_on_the_results": {"notes": ["at hole barriers under 0.59 eV the Fermi level is inside r²SCAN's own valence band, whose holes may hold the barrier up"]}, "run_times": ["structure search with the learned potential PET-MAD, 3 runs (186 to 232 atoms): 1,451 to 2,202 s each on 16 vCPUs (AMD EPYC).", "r²SCAN relaxation in our DFT code, 2 runs (186 to 232 atoms): 427 to 945 s each on 16 vCPUs (Intel Xeon).", "r²SCAN single point in our DFT code, 2 runs (186 to 232 atoms): 824 to 827 s each on 16 vCPUs (AMD EPYC, Intel Xeon)."]}